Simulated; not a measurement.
{"formula": "K3YPu2O9", "space_group": "C2", "property": "electric field gradients and quadrupole couplings", "method": {"name": "r²SCAN+U (U = 1 eV on Pu)", "program": "dft", "known_error": "In our tests on 74 crystals, none a known magnet or with a U, 83 quadrupole couplings lay typically 10% from the measured ones, but small ones can be far off, and in four salts with nearly degenerate d orbitals Fe's Mössbauer splittings were mostly 1.6 to 3 times too large."}, "notes": ["The gradients are for atoms at rest. Vzz is the tensor's principal value of largest size. A coupling is the size of eQVzz/h, for the isotope's tabulated quadrupole moment Q (Stone, IAEA, INDC(NDS)-0833, 2021). A site's number counts its element's sites in the structure's order.", "Spin–orbit coupling is left out, which can move the gradients at and beside Pu. In our tests it moved some heavy elements' by next to nothing, and Bi's in Bi₂Se₃ by over half.", "The gradients are those of the magnetic state, whose order, uneven filling of the orbitals or slight distortion can give a site a gradient or an asymmetry that the structure's symmetry forbids. Where it makes a site's atoms differ, the largest is given. An NQR line leaves out the hyperfine field of that order, which would split it.", "The remaining notes are on the crystal's structure and ground state.", "With spin–orbit coupling a gap in r²SCAN+U is usually too narrow, so it needn't be nearer the real one than the gap without.", "r²SCAN+U can choose the wrong magnetic order, or give one to a crystal that really has none."], "caution": "Some of these results are doubtful; see the notes after them.", "structure": {"cell": {"a": 10.45, "b": 6.047, "c": 7.35, "beta": 90.12}, "sites": [["K", "2a", 0, 0, 0], ["K", "4c", 0.1665, 0.4934, 0.6613], ["Y", "2b", 0, 0.9995, 0.5], ["Pu", "4c", 0.166, 0.4942, 0.1671], ["O", "2a", 0, 0.5182, 0], ["O", "4c", 0.0853, 0.2366, 0.3156], ["O", "4c", 0.0902, 0.7099, 0.3287], ["O", "4c", 0.1736, 0.9809, 0.6797], ["O", "4c", 0.2436, 0.2835, 0.9951]], "relaxed_in": "r²SCAN+U (U = 1 eV on Pu)", "starting_structure": "a calculated one from the Alexandria database"}, "values": {"sites": {"K1": {"Vzz_1e21_V_per_m2": -0.6, "asymmetry": 0.33, "Vzz_axis": "at 34° to its shortest bond (to O)", "isotope": "39K", "quadrupole_coupling_size_MHz": 0.868, "highest_NQR_line_MHz": 0.442}, "K2": {"Vzz_1e21_V_per_m2": -0.59, "asymmetry": 0.74, "Vzz_axis": "at 21° to its shortest bond (to O)", "isotope": "39K", "quadrupole_coupling_size_MHz": 0.855, "highest_NQR_line_MHz": 0.465}, "Y": {"Vzz_1e21_V_per_m2": -1.68, "asymmetry": 0.67}, "Pu": {"Vzz_1e21_V_per_m2": null}, "O1": {"Vzz_1e21_V_per_m2": 6.57, "asymmetry": 0.05, "isotope": "17O", "quadrupole_coupling_size_MHz": 4.07, "highest_NQR_line_MHz": 1.22}, "O2": {"Vzz_1e21_V_per_m2": -2.74, "asymmetry": 0.09, "isotope": "17O", "quadrupole_coupling_size_MHz": 1.7, "highest_NQR_line_MHz": 0.509}, "O3": {"Vzz_1e21_V_per_m2": 4.67, "asymmetry": 0.34, "isotope": "17O", "quadrupole_coupling_size_MHz": 2.89, "highest_NQR_line_MHz": 0.848}, "O4": {"Vzz_1e21_V_per_m2": -3.63, "asymmetry": 0.93, "isotope": "17O", "quadrupole_coupling_size_MHz": 2.25, "highest_NQR_line_MHz": 0.602}, "O5": {"Vzz_1e21_V_per_m2": 6.26, "asymmetry": 0.27, "isotope": "17O", "quadrupole_coupling_size_MHz": 3.87, "highest_NQR_line_MHz": 1.15}}}, "ground_state": {"method": "r²SCAN+U", "program": "dft", "energy_above_hull_meV_per_atom": 47, "magnetic_order": "antiferromagnetic"}, "notes_on_the_results": {"notes": ["In 10²¹ V/m², Vzz comes out as +23.8 (asymmetry 0.33) at Pu. That isn't given as a value, since the f shell may be partly filled, and this calculation can't be relied on for which of its orbitals are filled.", "Where the asymmetry is near 1, Vzz's sign and axis say little.", "The remaining notes are on the crystal's structure and ground state.", "The crystal's relaxation began in space group P-3m1 with 15 atoms in the primitive cell, and didn't keep that symmetry.", "The ground state's moments on plutonium are the spins alone, without the orbital moments that spin–orbit coupling brings. The real moments on plutonium, and their order, may be quite different, or they may vanish.", "The electrons with a U may settle in several states, and this is the lowest that a search found in this cell. An order of f orbitals can distort a crystal far more here than it really does."]}, "run_times": {"this_property": ["r²SCAN+U single point with electric field gradients (15 atoms, 144 k-points, spin-polarised): 91 s on 16 vCPUs (Intel Xeon)."]}}